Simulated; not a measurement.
{"formula": "Rb3NbF8", "space_group": "P6_3mc", "property": "electric field gradients and quadrupole couplings", "method": {"name": "r²SCAN", "program": "dft", "known_error": "In our tests on 74 crystals, 83 quadrupole couplings of various elements lay typically 10% from the measured ones, and within 25% four times in five, though small ones can be far off."}, "notes": ["The gradients are for atoms at rest. Vzz is the tensor's principal value of largest size. A coupling is the size of eQVzz/h, for the isotope's tabulated quadrupole moment Q (Stone, IAEA, INDC(NDS)-0833, 2021). A site's number counts its element's sites in the structure's order.", "The remaining notes are on the crystal's structure and ground state.", "The gap of a halide in r²SCAN is typically 25 to 35% too narrow, by our tests."], "structure": {"cell": {"a": 8.542, "c": 6.551}, "sites": [["Rb", "6c", 0.1566, 0.8434, 0], ["Nb", "2b", "1/3", "2/3", 0.4961], ["F", "2a", 0, 0, 0.255], ["F", "2b", "1/3", "2/3", 0.7958], ["F", "6c", 0.2056, 0.7944, 0.5707], ["F", "6c", 0.4343, 0.5657, 0.2998]], "relaxed_in": "r²SCAN", "starting_structure": "a guess, made by putting other elements into another crystal's structure, and relaxing or resizing it with learned potentials"}, "values": {"sites": {"Rb": {"Vzz_1e21_V_per_m2": -3.34, "asymmetry": 0.04, "isotope": "87Rb", "quadrupole_coupling_size_MHz": 10.8, "highest_NQR_line_MHz": 5.39}, "Nb": {"Vzz_1e21_V_per_m2": -4.9, "asymmetry": 0.0, "Vzz_axis": "along c (towards a neighbouring F)", "isotope": "93Nb", "quadrupole_coupling_size_MHz": 37.9, "highest_NQR_line_MHz": 6.31}, "F1": {"Vzz_1e21_V_per_m2": -1.08, "asymmetry": 0.0}, "F2": {"Vzz_1e21_V_per_m2": 9.26, "asymmetry": 0.0}, "F3": {"Vzz_1e21_V_per_m2": 7.74, "asymmetry": 0.63}, "F4": {"Vzz_1e21_V_per_m2": 7.84, "asymmetry": 0.18}}}, "ground_state": {"method": "r²SCAN", "program": "dft", "energy_above_hull_meV_per_atom": 0, "magnetic_order": "none"}, "notes_on_the_results": {"notes": ["By Löwdin's projections, Nb's d orbitals hold 2.64 electrons, and dxy + dx²−y² − (dxz + dyz)/2 − dz² is −0.03, with z along the axis of Vzz. These counts move charge from anions to cations, so they compare only between sites with like neighbours, and to about 0.03 electron. A positive imbalance makes Vzz more positive, but uneven p orbitals, which aren't counted, often outweigh it."]}, "run_times": {"this_property": ["r²SCAN single point with electric field gradients (24 atoms, 150 k-points): 65 s on 4 vCPUs (Intel Xeon).", "r²SCAN single point (24 atoms, 150 k-points): 89 s on 4 vCPUs (Intel Xeon).", "Together these used 10 vCPU-minutes."]}}